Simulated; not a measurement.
{"formula": "C16H22Br6F2N2Sn", "space_group": "P-1", "property": "Mössbauer parameters", "of": {"nucleus": "119Sn"}, "method": {"name": "r²SCAN+rVV10", "program": "dft", "known_error": "In our tests its isomer shifts missed 27 measured ones by 0.12 mm/s on average, and its splittings were typically a quarter off, and too large for tin(II)."}, "notes": ["The parameters are for atoms at rest. Velocities are for the γ ray of 23.87 keV. The splitting has the sign of eQVzz, for the excited level's tabulated quadrupole moment Q of −132 mb (Stone, IAEA, INDC(NDS)-0833, 2021).", "The isomer shift is against CaSnO₃ or SnO₂, from the density at the nucleus by a straight line that is fitted to the measured shifts of 27 sites. How well it ranks similar crystals hasn't been tested.", "Spin–orbit coupling is left out, which can move the gradients at and beside Sn. In our tests it moved some heavy elements' by next to nothing, and Bi's in Bi₂Se₃ by over half.", "The remaining notes are on the crystal's structure and ground state.", "In a crystal of molecules, the gap in r²SCAN+rVV10 was typically 35 to 45% narrower than by G₀W₀ in our tests."], "structure": {"cell": {"a": 7.228, "b": 8.029, "c": 10.947, "alpha": 92.91, "beta": 94.75, "gamma": 109.3}, "sites": [["N", "2i", 0.4063, 0.8028, 0.2], ["H", "2i", 0.0204, 0.6162, 0.6718], ["H", "2i", 0.1618, 0.9253, 0.3646], ["H", "2i", 0.2528, 0.5433, 0.2399], ["H", "2i", 0.2678, 0.5733, 0.0805], ["H", "2i", 0.2842, 0.8412, 0.1871], ["H", "2i", 0.3294, 0.5443, 0.6664], ["H", "2i", 0.3618, 0.1701, 0.6636], ["H", "2i", 0.4796, 0.5722, 0.1758], ["H", "2i", 0.4468, -0.0131, 0.6696], ["H", "2i", 0.4994, 0.8692, 0.1385], ["H", "2i", 0.446, 0.3387, 0.4923], ["Sn", "1a", 0, 0, 0], ["C", "2i", 0.078, 0.7707, 0.5167], ["C", "2i", 0.1199, 0.6648, 0.603], ["C", "2i", 0.2007, 0.8399, 0.4281], ["C", "2i", 0.2929, 0.626, 0.599], ["C", "2i", 0.3473, 0.6084, 0.172], ["C", "2i", 0.3727, 0.7976, 0.4238], ["C", "2i", 0.4184, 0.6908, 0.5095], ["C", "2i", 0.5072, 0.869, 0.3274], ["Br", "2i", 0.1158, 0.2725, 0.8644], ["Br", "2i", 0.2414, 0.8587, 0.9084], ["Br", "2i", 0.2729, 0.1687, 0.1779], ["F", "2i", 0.0908, 0.1922, 0.4817]], "relaxed_in": "r²SCAN+rVV10", "starting_structure": "a measured one from the Crystallography Open Database"}, "values": {"sites": {"Sn": {"isomer_shift_mm_per_s": 1.04, "quadrupole_splitting_mm_per_s": -0.23, "Vzz_1e21_V_per_m2": 2.75, "asymmetry": 0.23, "Vzz_axis": "towards a neighbouring Br"}}}, "ground_state": {"method": "r²SCAN+rVV10", "program": "dft", "energy_above_hull_meV_per_atom": 133, "magnetic_order": "none"}, "notes_on_the_results": {"notes": ["By Löwdin's projections, Sn's valence shell holds 1.17 s and 1.89 p electrons, of which the p orbital along the axis of Vzz holds 0.62 electrons, and the two across it 0.63 each on average. These counts move charge from anions to cations, so they compare only between sites with like neighbours, and to about 0.03 electron. In our tests an imbalance of under 0.2 electron followed the gradient poorly. In a few test crystals an s electron was worth about +3.6 mm/s of shift, and a p electron −0.4.", "The remaining notes are on the crystal's structure and ground state.", "Its volume ends 6% smaller than in the measured structure from which it began. The calculation leaves out thermal and zero-point expansion."]}, "run_times": {"this_property": ["r²SCAN+rVV10 single point with electric field gradients (49 atoms, 75 k-points): 31 s on 16 vCPUs (Intel Xeon).", "r²SCAN+rVV10 single point (49 atoms, 75 k-points): 54 s on 16 vCPUs (Intel Xeon).", "Together these used 23 vCPU-minutes."]}}